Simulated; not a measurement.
{"formula": "InTaO4", "space_group": "I4_1md", "property": "orbital make-up of the electronic states", "method": {"name": "r²SCAN, with Löwdin's projections of the states", "program": "our DFT code", "known_error": "In our tests on 61 crystals, our DFT code and VASP agreed within 0.05 eV on a centre and 1 point on a share nine times in ten, but another choice of orbitals often changes a share by 10 to 60% of itself, and typically moves a centre by 0.1 eV, or by 0.3 for an early metal's d and 0.7 for a metal's p."}, "notes": ["Our DFT code projects the states on free atoms' orbitals, made orthogonal by Löwdin's method, and our own script averages over energy, so counts and shares are approximate.", "A shell's centre is the mean energy of the middle 80% of its filled states, over all its element's atoms, and its marks are the means around their 10% and 90% points. Its count includes its share of the bonds, so a formally empty shell has one too.", "What a shell has below the lowest energy that is counted, as in the 2s bands of N, O and F, is left out, so its count can be short.", "Energies are from the valence-band top, and states are counted down to −12 eV, or −17 for In 5s. A shell may have gaps between its marks, so its centre is a mean and needn't be a level. Weight in a distant band can pull a mark far out, and the centre too.", "The shares of the highest filled and the lowest empty state are means over any states that are degenerate with them. Those within 0.3 eV can differ, since a flatter band nearby can outweigh that state.", "The rest of the states lies in shells that aren't named, such as most elements' outer s, or in no orbital, as between the atoms. Most metals' empty p shells aren't projected on, so their neighbours' counts and shares take in part of that weight.", "These states are calculated without spin–orbit coupling, which would split In 5p and Ta 5d.", "The remaining notes are on the crystal's structure and ground state.", "In a wide-gap oxide of Ti, V, Nb, Ta, Mo or W, the gap in r²SCAN is typically 0 to 15% below the measured edge of absorption, by our tests."], "caution": "The crystal's structure or ground state is in some doubt; see the notes after the results.", "values": {"filled_shells": {"In 5s": {"electrons_per_atom": 0.5, "centre_eV": -5.16, "lower_mark_eV": -6.0, "upper_mark_eV": -2.7}, "In 5p": {"electrons_per_atom": 0.6, "centre_eV": -3.44, "lower_mark_eV": -5.1, "upper_mark_eV": -1.5}, "Ta 5d": {"electrons_per_atom": 2.2, "centre_eV": -3.72, "lower_mark_eV": -5.5, "upper_mark_eV": -1.7}, "O 2p": {"electrons_per_atom": 4.9, "centre_eV": -2.32, "lower_mark_eV": -4.9, "upper_mark_eV": -0.6}}, "shares_within_0.3_eV_of_the_valence_band_top_percent": {"O 2p": 97, "Ta 5d": 1, "the rest": 1}, "shares_within_0.3_eV_of_the_conduction_band_bottom_percent": {"Ta 5d": 69, "In 5s": 24, "O 2p": 5, "the rest": 2}, "shares_of_the_highest_filled_state_percent": {"O 2p": 98, "Ta 5d": 2}, "shares_of_the_lowest_empty_state_percent": {"Ta 5d": 71, "In 5s": 26, "O 2p": 2, "the rest": 1}}, "structure": {"cell": {"a": 6.779, "c": 6.429}, "sites": [["In", "4a", 0, 0, 0], ["Ta", "4a", 0, 0, 0.4913], ["O", "8b", 0, 0.1941, 0.2743], ["O", "8b", 0, 0.1989, 0.7317]], "relaxed_in": "r²SCAN", "starting_structure": "a calculated one from the Alexandria database"}, "ground_state": {"method": "r²SCAN", "program": "our DFT code", "energy_above_hull_meV_per_atom": 64, "magnetic_order": "none"}, "notes_on_the_results": {"notes": ["The remaining notes are on the crystal's structure and ground state.", "The crystal lies 64 meV per atom above another structure of this formula, a measured one (COD 4329321) in space group P2/c."]}, "run_times": {"this_property": ["Our DFT code, r²SCAN single point with density of states (12 atoms, 6×6×6 k-mesh, 12×12×12 k-mesh for the density of states): 20 s on 16 vCPUs (AMD EPYC)."]}}